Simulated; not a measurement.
{"formula": "Hf2RhAu6", "space_group": "C2/m", "property": "Bader charges", "method": {"name": "r²SCAN, with Bader's analysis of the density", "program": "our DFT code", "known_error": "In our tests on over 100 crystals, our DFT code's and VASP's mean charges of an element differed by 0.01 e in the median, and by about 0.3 e at most, in perchlorates, where our DFT code's match a calculation with all the electrons."}, "notes": ["Sites are numbered by element in the order of the structure's list, and are given only where an element's atoms differ by 0.05 e or more.", "A Bader charge is not an oxidation state: in a salt it's usually smaller, and in an alloy it also counts how the atoms share the space.", "Our own script averages the atoms' charges, and gives any maximum of the density on a bond between two like atoms of a non-metal or metalloid to those atoms.", "Electrons between the atoms, as in an electride, count as an atom's unless the density has a maximum there.", "The values leave out spin–orbit coupling."], "structure": {"cell": {"a": 13.141, "b": 3.815, "c": 6.835, "beta": 112.59}, "sites": [["Hf", "4i", 0.4429, 0, 0.6935], ["Rh", "2a", 0, 0, 0], ["Au", "4i", 0.1033, 0, 0.6637], ["Au", "4i", 0.2241, 0, 0.3343], ["Au", "4i", 0.3382, 0, 0.0003]], "relaxed_in": "r²SCAN", "starting_structure": "a calculated one from the Alexandria database"}, "values": {"mean_charges_e": {"Hf": 1.9, "Rh": -0.6, "Au": -0.53}, "charges_of_unlike_sites_e": {"Au1": -0.69, "Au2": -0.54, "Au3": -0.37}, "mean_basin_volumes_Å3": {"Hf": 12.6, "Rh": 17.0, "Au": 19.3}}, "ground_state": {"method": "r²SCAN", "program": "our DFT code", "energy_above_hull_meV_per_atom": 48, "magnetic_order": "none"}, "run_times": {"this_property": ["Our DFT code, r²SCAN single point with Bader charges (9 atoms, 648 k-points): 30 s on 16 vCPUs (Intel Xeon)."]}}